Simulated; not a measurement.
{"material": "amorphous Hf₆₇Ga₂₇Zr₆ oxide", "nominal_atomic_percent": {"Ga": 9.42, "Hf": 23.39, "O": 65.1, "Zr": 2.09}, "how_its_cells_were_made": "The learned potential PET-MAD-S 1.6 cooled 6 melts of about 102 atoms (starting temperature 4100 to 4500 K) at 90 to 98 K/ps, with its pressure corrected to DFT's, to 45% of their starting temperature, and then to 300 K in a few ps. VASP, in r²SCAN+rVV10 without spin, then relaxed each glass's atoms and volume at 0 K. Springs kept the hot anions from pairing. So fast a quench leaves more disorder than a real glass has, and the composition may really crystallise or unmix.", "cell": "Number 4 of 6. One cell's values scatter about the glass's.", "atoms_in_the_cell": {"Ga": 8, "Hf": 23, "O": 64, "Zr": 3}, "structure": {"method": "A learned potential's quench, last relaxed in r²SCAN+rVV10 by our DFT code.", "cubic_cell_side_angstrom": 10.594, "positions_angstrom": {"Ga": [[1.83, 1.76, 0.96], [8.02, 0.07, 8.73], [10.57, 8.0, 9.13], [10.18, 2.52, 9.31], [2.03, 4.07, 7.1], [7.34, 3.87, 9.91], [7.32, 8.62, 10.56], [9.75, 5.65, 0.43]], "Hf": [[4.63, 0.23, 10.43], [5.31, 7.46, 7.84], [6.85, 10.35, 6.08], [3.6, 10.33, 7.36], [0.56, 1.63, 5.94], [4.83, 0.51, 3.78], [10.1, 10.28, 0.78], [4.64, 3.22, 8.88], [7.58, 4.98, 2.56], [4.84, 5.33, 5.06], [2.12, 3.66, 3.71], [4.13, 8.14, 2.85], [2.73, 8.17, 0.01], [1.26, 9.73, 3.48], [7.1, 2.85, 6.2], [9.15, 2.48, 3.63], [0.32, 6.83, 3.05], [9.72, 5.12, 7.88], [2.04, 4.93, 10.52], [9.79, 8.66, 5.94], [5.37, 6.2, 0.16], [7.94, 5.99, 5.41], [4.62, 3.13, 1.74]], "O": [[6.14, 6.44, 6.32], [8.45, 4.4, 6.47], [4.0, 9.41, 1.14], [5.79, 9.28, 3.4], [7.99, 9.23, 4.85], [0.1, 10.38, 5.05], [5.99, 4.87, 9.2], [1.9, 0.5, 6.9], [9.28, 7.22, 4.38], [8.99, 6.85, 6.88], [0.61, 1.33, 10.27], [1.95, 8.05, 2.4], [8.38, 4.46, 0.69], [3.86, 7.01, 4.51], [9.07, 1.99, 5.53], [8.77, 1.18, 10.04], [0.56, 2.29, 3.9], [0.87, 9.03, 10.43], [0.88, 5.52, 7.01], [3.58, 2.0, 3.22], [6.46, 7.59, 1.32], [6.14, 2.52, 10.45], [1.0, 8.03, 4.8], [3.56, 1.86, 0.34], [6.6, 7.4, 9.38], [5.86, 4.78, 1.6], [5.88, 9.28, 7.48], [4.75, 0.17, 5.78], [4.44, 1.22, 8.55], [5.36, 3.47, 7.0], [8.63, 3.48, 8.72], [2.72, 3.82, 8.75], [4.07, 6.97, 9.38], [3.75, 6.77, 1.29], [0.72, 5.73, 1.4], [6.82, 6.58, 3.7], [7.4, 2.83, 2.48], [1.29, 0.29, 1.87], [1.58, 6.68, 9.71], [1.99, 3.48, 1.62], [4.05, 4.38, 3.46], [0.61, 8.23, 7.4], [3.44, 9.6, 9.31], [10.13, 8.95, 2.52], [8.7, 9.87, 7.19], [7.97, 9.81, 1.46], [6.61, 1.39, 4.75], [7.14, 1.25, 7.47], [9.16, 4.48, 3.73], [2.17, 2.97, 5.66], [5.52, 1.05, 1.82], [3.25, 9.8, 3.8], [8.93, 6.62, 1.95], [3.48, 8.24, 6.98], [4.01, 4.37, 0.14], [9.35, 1.24, 2.02], [3.39, 5.36, 6.45], [0.26, 2.89, 7.55], [9.02, 9.14, 9.79], [9.47, 6.49, 9.42], [6.56, 10.32, 10.0], [6.64, 4.3, 4.68], [0.23, 4.26, 9.84], [1.39, 5.47, 4.14]], "Zr": [[2.14, 7.03, 6.13], [7.83, 8.32, 2.99], [7.46, 1.27, 1.14]]}}, "density": {"method": "The volume that VASP's r²SCAN+rVV10 gave after the learned potential's quench.", "known_error": "It was 4% from the measured density (root mean square) in 45 oxide glasses and dense films.", "g_per_cm3": 8.32}, "thermal_conductivity": {"method": "Calculated by the harmonic theory of Allen and Feldman, in r²SCAN+rVV10 without spin, by our plane-wave PAW DFT code. That relaxed the cell's atoms again at its volume, to 0.003 eV/Å, and found its force constants by perturbation theory, at 500 eV and Γ. They were interpolated to 4×4×4 wavevectors, with the long-ranged forces of the Born charges. A mode's diffusivity sums its couplings to the others by the heat flux, and we gave that sum's delta function a Gaussian's standard deviation of 1.2 meV, which is four spacings of the lower half of the modes. The modes have Bose–Einstein statistics, and the structure is frozen at every temperature. Anharmonicity, the long free paths of sound waves, any electrons' heat and a film's interfaces are left out.", "known_error": "It usually reads low, and it failed its check on films. For about 55 bulk oxide glasses at room temperature, it gave a median 0.8 of the measured value, and 0.65 to 1.1 for eight in ten. About a quarter of those were measured as diffusivities, which we multiplied by our own heat capacities. For 19 oxide and nitride films the median was 0.8 too, but that range was 0.5 to 1.6, and it predicted the changes between one laboratory's films no better than assuming none. In–Zn and In–Ga–Zn oxides read 0.45 to 0.75, and no oxide of Hf or Zr could be checked. Other temperatures are nearly unchecked, and the cold values can be much lower still, as Si₃N₄'s was at 100 K.", "cautions": ["Some of these results are doubtful; see the notes after them."], "at_300_k_w_per_m_k": 0.882, "along_x_y_and_z_at_300_k_w_per_m_k": [0.889, 0.896, 0.862], "by_temperature_w_per_m_k": {"100 K": 0.437, "150 K": 0.601, "200 K": 0.726, "250 K": 0.817, "300 K": 0.882, "400 K": 0.965, "500 K": 1.01, "600 K": 1.04}, "notes_on_the_results": {"cautions": ["In this cell, some interpolated modes away from Γ are imaginary, and are left out."]}}, "dielectric_response": {"method": "Perturbation theory in r²SCAN+rVV10 by our DFT code, on a shifted 2×2×2 mesh, with the ions' part from the harmonic modes at Γ. One soft mode can dominate that part in a cell.", "known_error": "These weren't themselves checked against measurements. In 356 oxide cells both constants were a median 2% above those of a method in VASP, whose static constant erred by about 25% against measured oxides. That one was 1.6 to 1.8 times too high for five of nine films with much La or Zr, and only 0.4 to 0.6 of the four highest measured constants, those of Nb₂O₅, SrTa₂O₆, LaLuO₃ and a bismuth borate.", "electronic_dielectric_constant": 4.28, "static_dielectric_constant": 21.5, "mean_born_charges_e": {"Ga": 3.12, "Hf": 4.95, "O": -2.41, "Zr": 5.09}}, "run_times": ["r²SCAN+rVV10 relaxation, perturbation theory with a field and Allen–Feldman sums in our DFT code (98 atoms): 733 s on 16 vCPUs (AMD EPYC)."]}